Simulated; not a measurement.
{"formula": "Co4Si", "space_group": "I4/m", "property": "surface energy and work function", "of": {"face": "(1 0 1)", "terminations": ["Si, with Co at 0.59 Å beneath it as cut", "Co, with Co at 0.60 Å, Co at 1.22 Å and Co at 1.82 Å beneath it as cut"]}, "method": {"name": "r²SCAN on a slab", "program": "dft", "known_error": "In our r²SCAN tests on four faces of Fe and Ni, work functions were 0.25 to 1.0 eV too low, and Fe's mean surface energy matched measurement; other magnets' are untested."}, "notes": ["The slab was started in the crystal's magnetic order, and no other was tried at the face.", "The surface stress is rough: in our test on one face of a metal, it went from 0.8 to 1.9 N/m with the mesh and the thickness.", "The moments are sizes, for each element's outermost atoms, however deep those lie. Each is within a sphere whose radius is about 0.4 of its atom's shortest bond, so a change in that bond at the face changes the value by that alone.", "The cut breaks 38.9 Co–Co (2.44 to 2.49 Å) and 33.3 Co–Si (2.43 to 2.51 Å) bonds per nm², for the two new faces together.", "The slab's two sides differ, so its energy and stress are their means, and any pair of numbers is in the order of the terminations.", "The slab is bare and stoichiometric. A learned potential (PET-OMat) chose its cut and starting positions, from which r²SCAN relaxed it, with its middle held. A reconstruction may have been missed, and no other thickness was tried.", "The remaining notes are on the crystal's structure and ground state.", "r²SCAN puts the magnetic metals Cr, Fe and Co too low in energy beside many of their compounds, so one that has been made can seem unstable, most of all where that element is among its competing phases.", "r²SCAN can give a metal moments that are too large, or that the real one lacks, and can choose the wrong order."], "caution": "The crystal's structure or ground state is in some doubt; see the notes after the results.", "values": {"mean_surface_energy_J_per_m2": 2.37, "work_function_eV": [4.79, 4.51], "mean_tensile_surface_stress_averaged_over_directions_N_per_m": 1.9, "outer_atoms_move_out_from_slab_middle_A": [{"Si": -0.24}, {"Co": -0.23}], "moment_within_spheres_of_topmost_atoms_μB": [{"Co": 1.62}, {"Co": 1.94}], "their_moment_within_spheres_in_the_crystal_μB": [{"Co": 1.68}, {"Co": 1.68}]}, "structure": {"cell": {"a": 5.488, "c": 3.594}, "sites": [["Co", "8h", 0.1972, 0.3969, 0], ["Si", "2a", 0, 0, 0]], "relaxed_in": "r²SCAN", "starting_structure": "a calculated one from the Alexandria database", "slab": {"atoms": 20, "thickness_A": 12.0, "surface_cell": {"a": 4.28, "b": 4.28, "gamma": 79.8}}}, "ground_state": {"method": "r²SCAN", "program": "dft", "energy_above_hull_meV_per_atom": 84, "magnetic_order": "ferromagnetic"}, "notes_on_the_results": {"notes": ["Another cut of this face gives 2.37 J/m².", "Another cut of this face gives 2.42 J/m², as the mean of its two sides.", "The remaining notes are on the crystal's structure and ground state.", "Another structure of this formula, one from Alexandria in space group P-1, lies 11 meV per atom below the crystal."]}, "run_times": {"this_property": ["The learned potential PET-OMat, first guess at the structure, which DFT may not use (5 atoms): 12 s on 4 vCPUs (AMD EPYC).", "The learned potential PET-OMat, screening and relaxations of candidate slabs, 3 runs (at most 96 atoms): from 38 s (1 face) to 1.7 min (15 faces) on 16 vCPUs (AMD EPYC), summing to 3.0 min.", "r²SCAN relaxation in a fixed cell, 6 runs (spin-polarised, cell with vacuum): from 98 s (15 atoms, 121 k-points, 6 steps) to 7.6 min (40 atoms, 45 k-points, 8 steps) on 16 vCPUs, summing to 21 min.", "r²SCAN single point, 11 runs (spin-polarised): from 53 s (5 atoms, 3,718 k-points) to 7.6 min (40 atoms, 91 k-points, cell with vacuum) on 16 vCPUs (Intel Xeon), summing to 34 min.", "Together these used 16 vCPU-hours.", "These runs were for 6 cuts of its faces together."]}}